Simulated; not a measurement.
{"title": "On SnF₄(001), SiCl₄ hands one Cl to one Sn atom, and leaves with one of the surface's halogen atoms", "sort": "barrier of a ligand exchange", "process": "A model of a step in thermal atomic layer etching. Materials and reagents are varied systematically, so this pair needn't be a known or workable etch.", "equation": "F* + SiCl₄ → Cl* + SiFCl₃", "notation": "A star marks what is bound to the surface. Each gas is the one written molecule, though some would condense or form dimers, as those of Al and Ga do strongly.", "surface": "SnF₄(001). The reacting atom is one of the top Sn atoms, chosen for its low coordination. It starts with 6 F as neighbours, of which 2 F are terminal. Only paths that hand the ligand to that atom were searched.", "series": [{"series": "On fluorides and fluorinated surfaces, SiCl₄ hands one Cl to a metal atom, and leaves with one of the surface's halogen atoms", "what_changes": "the surface", "here": "SnF₄(001)"}, {"series": "On SnF₄(001), a reagent hands one Cl to one Sn atom, and leaves with one of the surface's halogen atoms", "what_changes": "the reagent", "here": "SiCl₄"}, {"series": "On SnF₄(001), MCl₄ hands one Cl to one Sn atom, and leaves with one of the surface's halogen atoms", "what_changes": "the central atom M", "here": "Si"}, {"series": "On SnF₄(001), a compound of Si hands one Cl to one Sn atom, and leaves with one of the surface's halogen atoms", "what_changes": "the ligands that stay", "here": "SiCl₄"}, {"series": "On SnF₄(001), SiCl₄ hands one Cl after another to one Sn atom", "what_changes": "the number that the atom has already", "here": 0}, {"series": "On SnF₄(001), SiL₄ hands one L to one Sn atom, and leaves with one of the surface's halogen atoms", "what_changes": "the ligand L", "here": "Cl"}], "method": {"slab": "The slab was cut from the crystal, at r²SCAN+rVV10's lattice, as a stoichiometric and nonpolar one whose ending the learned potential PET-MAD chose. Both its sides were relaxed in r²SCAN+rVV10 before its lowest atoms were held. For this record DFT relaxed all but the 40 held atoms of the slab's 150 (Sn₃₀F₁₂₀), in a periodic cell of 12.84 by 12.84 Å at 90° (1.65 nm²) that is 30 Å high.", "dft": "Plane-wave PAW DFT, with a cutoff of 570 eV (around which the plane waves fade out), the Γ point alone, Gaussian smearing of 0.02 eV and a dipole correction. Each gas is one molecule in a box, at the same cutoff. Structures were converged on r²SCAN+rVV10's own forces, to 0.03 eV/Å unless a doubt says otherwise, by our optimiser, in which a learned potential only chooses the next point. Each energy is then a single point with a search for lower electronic states, magnetic ones included. The values in HSE06-D3(BJ), rev-vdW-DF2, RPBE and ωB97M-V are such single points on r²SCAN+rVV10's structures, and not those methods' own minima or saddles. RPBE has no dispersion term, so can put a state that dispersion binds, as it does a large adsorbed molecule, far too high.", "search": "Paths were searched with the potential PET-MAD (PET-MAD-S 1.6, learned from r²SCAN without spin), with D3(BJ) added. From 60 choices of reacting atoms it relaxed 224 poses with the bonds half made, tried to climb from 32 of them to saddles, and drove the bonds from 20 other starts, and found 27 paths, repeats included. The choices were of these sorts: Si goes to a terminal F of the same Sn atom; Si goes to a terminal F that isn't bonded to that Sn atom; Si goes to a bridging F of the same Sn atom. 4 of the lowest paths were then tried in DFT. The record gives one that runs downhill from the gas if there is one, and otherwise the lowest, preferring those without side reactions. Each saddle has a negative curvature in DFT, and was followed down on both sides. A lower path, or another reaction altogether, may exist. Any barrier between the gas and the path's start wasn't searched for in DFT. Where a path's products lie above its saddle, it was ranked mostly by their energy in the potential. The potential also searched for deeper bound states, from about 30 starts in which the ligand had already passed. By the potential, none was deep enough for its rise to the products to exceed the path's largest.", "zero_point_terms": "They are harmonic, from the vibrations of 12 atoms at and around the reacting bonds, with all the others held.", "warnings": "The optimiser's points go through the program's interface for dynamics, which can warn of a trajectory's energy whenever the search jumps to an unrelated structure. A real change of electronic state at a given structure shows against its single point, and is then listed as a doubt."}, "known_errors": ["This sort missed our check against the temperatures at which chlorosilanes begin to exchange Cl for F on fluoride powders, which tests only an order. Over 14 cases, the path's highest point over the free reagent in r²SCAN+rVV10 put 16 of 22 like pairs (73%) in the measured order, where the mark was 75% and chance gives 50%. No other reagent or sort of surface was tested. Si(CH₃)₄, which doesn't react, lay above SiCl₄ on 5 of the 5 fluorides that have both values, where the mark was 5 of 6. No single step's measured barrier was found.", "A search with twice the effort and another seed led DFT to a highest saddle or a product over 0.1 eV lower in 8 of 28 repeated cases (by up to 1.19 eV), and to another sort of outcome in 3. On bare oxides alone, it found a lower one in 4 of 7. A finer k-mesh changed 14 cases' energies by 0.003 eV on average (0.4% of their mean size), and by at most 0.01.", "Molecules and crystals passed our check of the changes between like cases, against measured or tabulated enthalpies, which include the vibrations that these energies lack. r²SCAN+rVV10's mean errors, with their shares of the enthalpies' mean size, were 0.17 eV (5%) for 19 sublimations of halides, 0.10 eV (9%) for 13 gaseous dimers and adducts, 0.31 eV (33%) for 9 gas reactions that each exchange two to four F for Cl (half of it from InF₃ alone) and 0.33 eV (35%) for 4 reactions that form gaseous acetylacetonates. In the first two groups its values mostly lie above the enthalpies. On r²SCAN+rVV10's structures the four shares were 4, 8, 50 and 52% in HSE06-D3(BJ); 11, 10, 39 and 46% in rev-vdW-DF2; 43, 42, 41 and 53% in RPBE; 4, 5, 35 and 24% in ωB97M-V.", "Energies are electronic ones, extrapolated to no smearing, with no zero-point, thermal or entropy terms and no spin–orbit coupling. They hold for this slab and coverage, and the slab's size wasn't varied for this case."], "reacting_bonds": {"site_and_mechanism": "Si goes to a terminal F of the same Sn atom", "bonds_to_form": ["Cl155–Sn13", "Si151–F79"], "bonds_to_break": ["Si151–Cl155"], "bonds_free_to_break_or_stay": ["F79–Sn13"]}, "outcome": "One saddle was found on the path.", "values": [{"quantity": "barrier", "definition": "The energy of the saddle less that of the path's start.", "eV": {"r²SCAN+rVV10": 1.01, "HSE06-D3(BJ)": 1.09, "rev-vdW-DF2": 0.96, "RPBE": 1.32, "ωB97M-V": 1.05}, "agreement": "The slab's 4 methods with dispersion span 0.13 eV, or 13% of r²SCAN+rVV10's value.", "zero_point_term_to_add_eV": {"r²SCAN+rVV10": 0.0}}, {"quantity": "saddle's energy from the gas", "definition": "The energy of the saddle less that of the reactants apart. It's negative where the saddle lies below the gas's level.", "eV": {"r²SCAN+rVV10": 0.65, "HSE06-D3(BJ)": 0.76, "rev-vdW-DF2": 0.72, "RPBE": 1.74, "ωB97M-V": 0.7}, "agreement": "The slab's 4 methods with dispersion agree on the sign, and span 0.11 eV, or 17% of r²SCAN+rVV10's value. RPBE, without dispersion, has the same sign as r²SCAN+rVV10.", "zero_point_term_to_add_eV": {"r²SCAN+rVV10": 0.02}}, {"quantity": "reverse barrier", "definition": "The energy of the saddle less that of the path's end.", "eV": {"r²SCAN+rVV10": 1.91, "HSE06-D3(BJ)": 2.02, "rev-vdW-DF2": 1.83, "RPBE": 2.12, "ωB97M-V": 2.0}, "agreement": "The slab's 4 methods with dispersion span 0.19 eV, or 10% of r²SCAN+rVV10's value.", "zero_point_term_to_add_eV": {"r²SCAN+rVV10": -0.01}}, {"quantity": "largest rise", "definition": "Each method's own largest rise from one state to a later one, between the reactants and the products, among the states that it calculated. In r²SCAN+rVV10 it's from the path's start to the saddle.", "eV": {"r²SCAN+rVV10": 1.01, "HSE06-D3(BJ)": 1.09, "rev-vdW-DF2": 0.96, "RPBE": 1.74, "ωB97M-V": 1.05}, "agreement": "The slab's 4 methods with dispersion span 0.13 eV, or 13% of r²SCAN+rVV10's value.", "zero_point_term_to_add_eV": {"r²SCAN+rVV10": 0.0}}, {"quantity": "adsorption energy", "definition": "The energy of the path's start less that of the reactants apart. It's negative where the gas binds, before it reacts. Only places near the reacting sites were searched.", "eV": {"r²SCAN+rVV10": -0.36, "HSE06-D3(BJ)": -0.33, "rev-vdW-DF2": -0.23, "RPBE": 0.42, "ωB97M-V": -0.35}, "agreement": "The slab's 4 methods with dispersion agree on the sign, and span 0.13 eV, or 36% of r²SCAN+rVV10's value. RPBE, without dispersion, has the opposite sign to r²SCAN+rVV10.", "zero_point_term_to_add_eV": {"r²SCAN+rVV10": 0.02}}, {"quantity": "reaction energy", "definition": "The energy of the products apart less that of the reactants apart. It's negative where the step releases energy. The surface after was relaxed from this path's end, and may not be in its lowest form.", "eV": {"r²SCAN+rVV10": -0.84, "HSE06-D3(BJ)": -0.86, "rev-vdW-DF2": -0.81, "RPBE": -0.67, "ωB97M-V": -0.88}, "agreement": "The slab's 4 methods with dispersion agree on the sign, and span 0.07 eV, or 8% of r²SCAN+rVV10's value. RPBE, without dispersion, has the same sign as r²SCAN+rVV10.", "zero_point_term_to_add_eV": {"r²SCAN+rVV10": 0.01}}, {"quantity": "reaction energy before anything leaves", "definition": "The energy of the path's end less that of the reactants apart.", "eV": {"r²SCAN+rVV10": -1.27, "HSE06-D3(BJ)": -1.26, "rev-vdW-DF2": -1.11, "RPBE": -0.38, "ωB97M-V": -1.3}, "agreement": "The slab's 4 methods with dispersion agree on the sign, and span 0.19 eV, or 15% of r²SCAN+rVV10's value. RPBE, without dispersion, has the same sign as r²SCAN+rVV10.", "zero_point_term_to_add_eV": {"r²SCAN+rVV10": 0.03}}, {"quantity": "desorption energy of what leaves", "definition": "The energy of the products apart less that of the path's end. It includes the surface's relaxation afterwards, and no barrier to it was searched for.", "eV": {"r²SCAN+rVV10": 0.43, "HSE06-D3(BJ)": 0.4, "rev-vdW-DF2": 0.3, "RPBE": -0.29, "ωB97M-V": 0.42}, "agreement": "The slab's 4 methods with dispersion agree on the sign, and span 0.13 eV, or 30% of r²SCAN+rVV10's value. RPBE, without dispersion, has the opposite sign to r²SCAN+rVV10.", "zero_point_term_to_add_eV": {"r²SCAN+rVV10": -0.02}}], "rate_constants": {"about": "log₁₀ of rates in s⁻¹ over one saddle at one site, by harmonic transition-state theory. Each takes its method's energies, and r²SCAN+rVV10's quantum vibrations of the atoms that the zero-point terms cover, with those under 50 cm⁻¹ raised to that. The spread is that of the methods with dispersion. It isn't the whole error, since tunnelling, other paths, anharmonic motion and the other atoms' entropy are left out. None is given where a barrier is too low for the theory, or from a molecule that the method binds by under 3kT. They haven't been checked against measurements, and aren't rates of growth or etching.", "tables": [{"of": "From the gas over the saddle. It's for a free site and an ideal gas at 1 Torr, and holds while adsorbed molecules mostly desorb again. None is given where they would mostly fill the site.", "rates": [{"celsius": 150, "log10_per_second": {"r²SCAN+rVV10": -7.9, "HSE06-D3(BJ)": -9.3, "rev-vdW-DF2": -8.8, "RPBE": -21.0, "ωB97M-V": -8.6}, "spread_in_decades": 1.4}, {"celsius": 250, "log10_per_second": {"r²SCAN+rVV10": -6.3, "HSE06-D3(BJ)": -7.4, "rev-vdW-DF2": -7.0, "RPBE": -16.8, "ωB97M-V": -6.8}, "spread_in_decades": 1.1}, {"celsius": 350, "log10_per_second": {"r²SCAN+rVV10": -5.2, "HSE06-D3(BJ)": -6.1, "rev-vdW-DF2": -5.8, "RPBE": -14.0, "ωB97M-V": -5.6}, "spread_in_decades": 0.9}]}, {"of": "From the path's start over the saddle. The molecule can desorb instead, so this doesn't rank gases by how readily they react.", "rates": [{"celsius": 150, "log10_per_second": {"r²SCAN+rVV10": -0.3, "HSE06-D3(BJ)": -1.3, "rev-vdW-DF2": 0.3, "RPBE": null, "ωB97M-V": -0.9}, "spread_in_decades": 1.6}, {"celsius": 250, "log10_per_second": {"r²SCAN+rVV10": 2.0, "HSE06-D3(BJ)": 1.2, "rev-vdW-DF2": 2.4, "RPBE": null, "ωB97M-V": 1.5}, "spread_in_decades": 1.2}, {"celsius": 350, "log10_per_second": {"r²SCAN+rVV10": 3.5, "HSE06-D3(BJ)": 2.9, "rev-vdW-DF2": 3.9, "RPBE": null, "ωB97M-V": 3.1}, "spread_in_decades": 1.0}]}, {"of": "Backwards from the path's end over the saddle. The molecule can desorb instead, so this doesn't rank gases by how readily they react.", "rates": [{"celsius": 150, "log10_per_second": {"r²SCAN+rVV10": -11.1, "HSE06-D3(BJ)": -12.4, "rev-vdW-DF2": -10.2, "RPBE": null, "ωB97M-V": -12.2}, "spread_in_decades": 2.2}, {"celsius": 250, "log10_per_second": {"r²SCAN+rVV10": -6.8, "HSE06-D3(BJ)": -7.8, "rev-vdW-DF2": -6.0, "RPBE": null, "ωB97M-V": -7.6}, "spread_in_decades": 1.8}, {"celsius": 350, "log10_per_second": {"r²SCAN+rVV10": -3.9, "HSE06-D3(BJ)": -4.7, "rev-vdW-DF2": -3.2, "RPBE": null, "ωB97M-V": -4.6}, "spread_in_decades": 1.5}]}]}, "states": {"about": "All of these are r²SCAN+rVV10's, unless a key names another method. An atom's number is its place in the cell, and a bonded neighbour is any atom within about 1.3 times the sum of the covalent radii, which at a saddle can be a mere contact. Energies count from the surface before the step, with any arriving gas far away. An imaginary wavenumber is from DFT's curvature along a direction that the optimiser's model gave, so its size is a lower limit. A slab's gap and edges are those of the whole thin slab at its k-points, surface states and underside included, so they aren't the material's own. Where a molecule has no bound empty level, its LUMO is a state of its box. The dipole is the whole cell's, and is positive where its positive end is on top.", "in_order": [{"state": "the surface before the step", "is": "a minimum", "lengths_Å": {"F79–Sn13": 1.87}, "bonded_neighbours_Å": {"Sn13": "F79 1.87, F80 1.89, F78 2.03, F83 2.03, F117 2.03, F92 2.03", "F79": "Sn13 1.87"}, "bader_charges_e": {"Sn13": 2.87, "F79": -0.66}, "gap_eV": {"r²SCAN+rVV10": 4.47, "HSE06-D3(BJ)": 5.94}, "band_edges_from_the_vacuum_eV": {"r²SCAN+rVV10": {"highest_filled": -11.32, "lowest_empty": -6.85}, "HSE06-D3(BJ)": {"highest_filled": -12.55, "lowest_empty": -6.61}}, "dipole_e_Å": 0.0}, {"state": "the arriving gas", "is": "a molecule of SiCl₄", "lengths_Å": {"Si151–Cl155": 2.02}, "bonded_neighbours_Å": {"Si151": "Cl155 2.02, Cl152 2.02, Cl153 2.02, Cl154 2.02", "Cl155": "Si151 2.02"}, "bader_charges_e": {"Si151": 3.03, "Cl155": -0.76}, "homo_lumo_gap_eV": {"r²SCAN+rVV10": 7.08, "HSE06-D3(BJ)": 7.89}}, {"state": "the path's start", "is": "a minimum", "energy_eV": -0.36, "lengths_Å": {"Cl155–Sn13": 4.09, "Si151–F79": 3.22, "Si151–Cl155": 2.03, "F79–Sn13": 1.87}, "bonded_neighbours_Å": {"Sn13": "F79 1.87, F80 1.89, F78 2.03, F92 2.03, F83 2.04, F117 2.04", "F79": "Sn13 1.87", "Si151": "Cl154 2.02, Cl153 2.02, Cl155 2.03, Cl152 2.03", "Cl155": "Si151 2.03"}, "bader_charges_e": {"Sn13": 2.87, "F79": -0.68, "Si151": 3.03, "Cl155": -0.74, "sum over the atoms from the gas": 0.04}, "gap_eV": {"r²SCAN+rVV10": 1.93, "HSE06-D3(BJ)": 2.82}, "dipole_e_Å": 0.16}, {"state": "the saddle", "is": "a saddle", "energy_eV": 0.65, "lengths_Å": {"Cl155–Sn13": 2.51, "Si151–F79": 1.91, "Si151–Cl155": 2.27, "F79–Sn13": 2.08}, "angles_deg": {"Si151–Cl155–Sn13": 92, "F79–Sn13–Cl155": 67, "Cl155–Si151–F79": 75, "Sn13–F79–Si151": 120}, "imaginary_wavenumber_per_cm": 66, "bonded_neighbours_Å": {"Sn13": "F80 1.91, F83 2.03, F117 2.04, F79 2.08, F92 2.09, F78 2.11, Cl155 2.51", "F79": "Si151 1.91, Sn13 2.08", "Si151": "F79 1.91, Cl154 2.03, Cl152 2.03, Cl153 2.06, Cl155 2.27", "Cl155": "Si151 2.27, Sn13 2.51"}, "bader_charges_e": {"Sn13": 2.78, "F79": -0.8, "Si151": 3.03, "Cl155": -0.59}, "gap_eV": {"r²SCAN+rVV10": 1.96, "HSE06-D3(BJ)": 2.87}, "dipole_e_Å": 0.34}, {"state": "the path's end", "is": "a minimum", "energy_eV": -1.27, "lengths_Å": {"Cl155–Sn13": 2.26, "Si151–F79": 1.59, "Si151–Cl155": 4.12, "F79–Sn13": 3.95}, "bonded_neighbours_Å": {"Sn13": "F80 1.89, F83 2.05, F92 2.05, F117 2.05, F78 2.05, Cl155 2.26", "F79": "Si151 1.59", "Si151": "F79 1.59, Cl153 2.01, Cl154 2.01, Cl152 2.02", "Cl155": "Sn13 2.26"}, "bader_charges_e": {"Sn13": 2.7, "F79": -0.87, "Si151": 3.14, "Cl155": -0.46}, "gap_eV": {"r²SCAN+rVV10": 2.11, "HSE06-D3(BJ)": 3.04}, "dipole_e_Å": 0.34}, {"state": "the surface after the step", "is": "a minimum", "lengths_Å": {"Cl155–Sn13": 2.27}, "bonded_neighbours_Å": {"Sn13": "F80 1.89, F78 2.05, F117 2.05, F83 2.05, F92 2.05, Cl155 2.27", "Cl155": "Sn13 2.27"}, "bader_charges_e": {"Sn13": 2.7, "Cl155": -0.46}, "gap_eV": {"r²SCAN+rVV10": 3.22, "HSE06-D3(BJ)": 4.21}, "band_edges_from_the_vacuum_eV": {"r²SCAN+rVV10": {"highest_filled": -9.85, "lowest_empty": -6.64}, "HSE06-D3(BJ)": {"highest_filled": -10.59, "lowest_empty": -6.39}}, "dipole_e_Å": 0.2}, {"state": "the leaving gas", "is": "a molecule of SiCl₃F", "lengths_Å": {"Si151–F79": 1.57}, "bonded_neighbours_Å": {"F79": "Si151 1.57", "Si151": "F79 1.57, Cl152 2.01, Cl154 2.01, Cl153 2.01"}, "bader_charges_e": {"F79": -0.86, "Si151": 3.14}, "homo_lumo_gap_eV": {"r²SCAN+rVV10": 7.46, "HSE06-D3(BJ)": 8.19}}]}, "structures": {"about": "Positions in Å of the reacting groups and the atoms that hold them, with the vacuum along +z. The minima and saddles are r²SCAN+rVV10's. The slab is periodic in its plane, so two bonded atoms may be printed a cell apart.", "the path's start": "Sn13 6.43 0.00 15.56; F78 7.05 1.93 15.57; F79 6.67 -0.07 17.41; F80 6.35 0.02 13.67; F83 8.35 -0.65 15.43; F92 5.76 -1.92 15.59; F117 4.50 0.65 15.71; Si151 4.59 0.58 19.78; Cl152 3.96 -0.98 18.62; Cl153 3.11 1.04 21.07; Cl154 6.25 0.02 20.77; Cl155 5.01 2.24 18.68", "the saddle": "Sn13 6.43 -0.04 15.78; F78 7.10 1.93 15.43; F79 6.57 -1.33 17.40; F80 6.45 0.01 13.87; F83 8.39 -0.54 15.70; F92 5.63 -1.91 15.30; F117 4.48 0.56 15.70; Si151 5.96 -0.77 19.12; Cl152 4.08 -1.36 18.65; Cl153 5.67 0.36 20.83; Cl154 7.30 -2.13 19.82; Cl155 6.38 1.15 18.00", "the path's end": "Sn13 6.42 0.01 15.63; F78 7.07 1.95 15.50; F79 7.62 -2.97 17.92; F80 6.43 -0.03 13.74; F83 8.36 -0.64 15.59; F92 5.79 -1.94 15.60; F117 4.47 0.63 15.50; Si151 7.62 -3.49 19.42; Cl152 6.42 -2.27 20.49; Cl153 9.50 -3.40 20.11; Cl154 6.90 -5.37 19.49; Cl155 6.37 0.13 17.89"}, "run_times": ["search for a molecule's low forms with the learned potential OrbMol-v2, 2 runs (5 atoms): 13 to 18 s each on 8 vCPUs (AMD EPYC).", "search for the step's paths with the learned potential PET-MAD and D3(BJ) (155 atoms): 6,774 s on 16 vCPUs (AMD EPYC).", "r²SCAN+rVV10 relaxation, with the learned potential PET-MAD choosing the steps, 5 runs (150 to 155 atoms): 50 to 112 s each on 16 vCPUs (AMD EPYC).", "r²SCAN+rVV10 single point, with a search for lower electronic states, 8 runs (150 to 155 atoms): 76 to 159 s each on 16 vCPUs (AMD EPYC, Intel Xeon).", "r²SCAN+rVV10 relaxation of a molecule in the DFT code, with the learned potential PET-MAD choosing the steps, 3 runs (5 atoms): 16 to 26 s each on 8 vCPUs (AMD EPYC).", "r²SCAN+rVV10 single point of a molecule in the DFT code, with a search for lower electronic states, 5 runs (5 atoms): 20 to 35 s each on 8 vCPUs (AMD EPYC).", "r²SCAN+rVV10 search for saddles and their ends in the DFT code, with the learned potential PET-MAD choosing the steps (155 atoms): 1,074 s on 16 vCPUs (AMD EPYC).", "rev-vdW-DF2 single point of a molecule in the DFT code, with a search for lower electronic states, 4 runs (5 atoms): 15 to 26 s each on 8 vCPUs (AMD EPYC).", "RPBE single point of a molecule in the DFT code, with a search for lower electronic states, 4 runs (5 atoms): 8 to 12 s each on 8 vCPUs (AMD EPYC).", "HSE06-D3(BJ) single point of a molecule in the DFT code, with a search for lower electronic states, 4 runs (5 atoms): 16 to 29 s each on 8 vCPUs (AMD EPYC).", "ωB97M-V single point of a molecule in the DFT code, with a search for lower electronic states, 4 runs (5 atoms): 55 to 99 s each on 8 vCPUs (AMD EPYC).", "rev-vdW-DF2 single point, with a search for lower electronic states, 2 runs (150 atoms): 56 s each on 16 vCPUs (AMD EPYC).", "RPBE single point, with a search for lower electronic states, 2 runs (150 atoms): 42 to 44 s each on 16 vCPUs (AMD EPYC).", "HSE06-D3(BJ) single point, with a search for lower electronic states, 2 runs (150 atoms): 19 s each on one H200.", "ωB97M-V single point, with a search for lower electronic states, 2 runs (150 atoms): 39 to 40 s each on one H200.", "rev-vdW-DF2 single points on 4 structures in the DFT code, with a search for lower electronic states (155 atoms): 465 s on 16 vCPUs (Intel Xeon).", "RPBE single points on 4 structures in the DFT code, with a search for lower electronic states (155 atoms): 205 s on 16 vCPUs (AMD EPYC).", "HSE06-D3(BJ) single points on 4 structures in the DFT code, with a search for lower electronic states (155 atoms): 73 s on one H100.", "ωB97M-V single points on 4 structures in the DFT code, with a search for lower electronic states (155 atoms): 186 s on one H200.", "r²SCAN+rVV10 force constants by finite differences in the DFT code, 5 runs (150 to 155 atoms): 488 to 1,001 s each on 16 vCPUs (AMD EPYC).", "r²SCAN+rVV10 force constants by finite differences in the DFT code, 2 runs (5 atoms): 74 to 100 s each on 8 vCPUs (AMD EPYC).", "search for bound states with the learned potential PET-MAD and D3(BJ) (155 atoms): 460 s on 16 vCPUs (AMD EPYC).", "search for low forms with the learned potential PET-MAD and D3(BJ) (150 atoms): 2,541 s on 16 vCPUs (AMD EPYC).", "r²SCAN+rVV10 relaxation of a molecule in the DFT code, with the learned potential OrbMol-v2 choosing the steps, 2 runs (5 atoms): 16 to 17 s each on 16 vCPUs (AMD EPYC)."]}